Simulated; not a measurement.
{"formula": "Ti4AuGeC2", "space_group": "P-6m2", "property": "Bader charges", "method": {"name": "r²SCAN, with Bader's analysis of the density", "program": "our DFT code", "known_error": "In our tests on over 100 crystals, our DFT code's and VASP's mean charges of an element differed by 0.01 e in the median, and by about 0.3 e at most, in perchlorates, where our DFT code's match a calculation with all the electrons."}, "notes": ["Sites are numbered by element in the order of the structure's list, and are given only where an element's atoms differ by 0.05 e or more.", "A Bader charge is not an oxidation state: in a salt it's usually smaller, and in an alloy it also counts how the atoms share the space.", "Our own script averages the atoms' charges, and gives any maximum of the density on a bond between two like atoms of a non-metal or metalloid to those atoms.", "Electrons between the atoms, as in an electride, count as an atom's unless the density has a maximum there.", "The values leave out spin–orbit coupling."], "values": {"mean_charges_e": {"Ti": 1.56, "Au": -1.13, "Ge": -1.02, "C": -2.05}, "charges_of_unlike_sites_e": {"Ti1": 1.53, "Ti2": 1.59}, "mean_basin_volumes_Å3": {"Ti": 9.3, "Au": 23.7, "Ge": 21.5, "C": 13.1}}, "structure": {"cell": {"a": 3.074, "c": 13.271}, "sites": [["Ti", "2g", 0, 0, 0.343], ["Ti", "2h", "1/3", "2/3", 0.1686], ["Au", "1a", 0, 0, 0], ["Ge", "1d", "1/3", "2/3", 0.5], ["C", "2i", "2/3", "1/3", 0.2554]], "relaxed_in": "r²SCAN", "starting_structure": "a calculated one from the Open Quantum Materials Database"}, "ground_state": {"method": "r²SCAN", "program": "our DFT code", "energy_above_hull_meV_per_atom": 34, "magnetic_order": "none"}, "run_times": {"this_property": ["Our DFT code, r²SCAN single point with Bader charges (8 atoms, 1,024 k-points): 22 s on 4 vCPUs (AMD EPYC)."]}}